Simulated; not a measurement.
{"formula": "Ba2YCu2CoO7", "space_group": "Pmmm", "property": "relaxed structure and formation energy", "method": {"name": "r²SCAN", "program": "dft", "known_error": "On oxides and halides in our tests, it missed measured formation enthalpies by 0.07 eV per atom and volumes by 1% on average. Its competing phases and elements may have used any of our builds. Put on one zero, their energies agreed within 0.13 meV per atom in nine of ten, but about one magnetic run in fifty ended in another state."}, "notes": ["A learned potential took the relaxation's first steps, and DFT finished it. No distortion of lower symmetry was looked for, except any that an order of spins or orbitals brings, so the crystal may be unstable against one.", "The hull is built from a list of measured and predicted phases of these elements, in the same method. Most of those were relaxed by a learned potential and then loosely by DFT, which in a few left the potential's cell as it was.", "In our tests the cohesive energies of 22 transition metals missed by 0.4 eV per atom on average, and a compound carries its elements' errors in proportion.", "The states at the Fermi level are averaged over about 0.1 eV.", "A label such as O1 counts that element's sites, in the structure's order.", "Our list of phases has no other structure of this formula, so none was compared.", "The relaxed crystal is itself among the listed phases, one from the Materials Project.", "r²SCAN binds monovalent Cu in oxides too weakly against divalent Cu and the metal, by about 0.1 eV for each Cu atom in our test against measurement. So it makes Cu₂O unstable against CuO and Cu, though the real one is stable.", "A non-collinear magnetic order, of which none was calculated, may be lower.", "Without a U, r²SCAN can turn an insulating oxide or halide with moments into a metal.", "r²SCAN can give a metal moments that are too large, or that the real one lacks, and can choose the wrong order."], "values": {"formation_energy_eV_per_atom": -2.146, "energy_above_hull_meV_per_atom": 32, "cohesive_energy_eV_per_atom": 5.27, "band_gap_eV": 0.0, "states_at_fermi_level_per_eV_per_atom": 0.17, "unenhanced_sommerfeld_coefficient_mJ_per_K2_per_mol_of_atoms": 0.41, "density_g_per_cm3": 6.33, "volume_Å3_per_atom": 13.36, "magnetic_order": "antiferromagnetic", "kind_of_order_is_decided_in_this_method": true, "net_moment_μB_per_formula_unit": 0.0, "dimensions_of_bonding": 3, "is_polar": false, "nearest_neighbours_Å": {"Co–O": 1.77, "Cu–O": 1.93, "Y–O": 2.4, "Ba–O": 2.76}, "neighbours": {"Ba": "10 O at 2.76 to 2.95 Å", "Y": "8 O (4 at 2.40 and 4 at 2.41 Å) [YO₈ cube]", "Cu": "5 O (2 at 1.93, 2 at 1.94 and 1 at 2.48 Å) [CuO₅ square pyramid]", "Co": "4 O (2 at 1.77 and 2 at 1.93 Å) [CoO₄ square]", "O1": "2 Co at 1.93 Å (180° apart) and 4 Ba at 2.91 Å", "O2 and O3": "2 Cu at 1.93 to 1.94 Å (171° apart), 2 Y at 2.40 to 2.41 Å and 2 Ba at 2.94 to 2.95 Å", "O4": "1 Co at 1.77 Å, 1 Cu at 2.48 Å and 4 Ba at 2.76 Å"}, "shortest_distances_of_other_pairs_Å": {"Y–Cu": 3.15, "Cu–Cu": 3.17, "Ba–Cu": 3.42, "Ba–Co": 3.49, "Ba–Y": 3.66, "Ba–Ba": 3.84, "Y–Y": 3.84, "Co–Co": 3.84}, "lowest_mixture_of_other_formulas": [{"formula": "Ba2YCu3O6", "space_group": "P4/mmm", "share_of_atoms": 0.462, "formation_energy_eV_per_atom": -2.131, "structure_is_from": "the Materials Project"}, {"formula": "BaCoO3", "space_group": "P6_3/mmc", "share_of_atoms": 0.288, "formation_energy_eV_per_atom": -2.052, "structure_is_from": "the Materials Project"}, {"formula": "BaY2CuO5", "space_group": "Pnma", "share_of_atoms": 0.173, "formation_energy_eV_per_atom": -2.987, "structure_is_from": "the Materials Project"}, {"formula": "CuCoO2", "space_group": "R-3m", "share_of_atoms": 0.077, "formation_energy_eV_per_atom": -1.109, "structure_is_from": "the Materials Project"}], "energy_above_that_mixture_meV_per_atom": 32}, "structure": {"cell": {"a": 3.843, "b": 3.868, "c": 11.679}, "sites": [["Ba", "2q", 0, 0, 0.3132], ["Y", "1a", 0, 0, 0], ["Cu", "2t", 0.5, 0.5, 0.1358], ["Co", "1h", 0.5, 0.5, 0.5], ["O", "1d", 0.5, 0, 0.5], ["O", "2r", 0, 0.5, 0.1227], ["O", "2s", 0.5, 0, 0.1224], ["O", "2t", 0.5, 0.5, 0.3483]], "relaxed_in": "r²SCAN", "before_relaxation": {"source": "a calculated one from the Materials Project", "space_group": "Pmmm", "cell": {"a": 3.866, "b": 3.919, "c": 11.82}, "sites": [["Ba", "2q", 0, 0, 0.3162], ["Y", "1a", 0, 0, 0], ["Cu", "2t", 0.5, 0.5, 0.1402], ["Co", "1h", 0.5, 0.5, 0.5], ["O", "1d", 0.5, 0, 0.5], ["O", "2r", 0, 0.5, 0.1222], ["O", "2s", 0.5, 0, 0.122], ["O", "2t", 0.5, 0.5, 0.3474]]}}, "notes_on_the_results": {"notes": ["Through its 10 O, Ba shares faces with 4 Ba, 1 Y and 4 Cu, edges with 1 Ba and 4 Co, and corners with 6 Ba and 4 Y. Through its 8 O, Y shares faces with 2 Ba, edges with 4 Y and 8 Cu, and corners with 8 Ba. Through its 5 O, Cu shares faces with 4 Ba, edges with 4 Y, and corners with 4 Cu (Cu–O–Cu 171°) and 1 Co. Through its 4 O, Co shares edges with 8 Ba, and corners with 2 Cu and 2 Co (Co–O–Co 180°).", "The formation energy is relative to bcc Ba, hcp Y (ferromagnetic in r²SCAN, unlike the real metal; the moments lower that metal by about 40 meV per Y atom), fcc Cu, ferromagnetic fcc Co (lower in r²SCAN than its usual form) and O₂ molecules."]}, "run_times": {"relaxation_and_ground_state": ["The learned potential PET-OMat, first guess at the structure, which DFT may not use (13 atoms): 8 s on 4 vCPUs (AMD EPYC).", "r²SCAN single point, 6 runs (13 atoms): from 23 s (144 k-points, light settings) to 62 s (144 k-points, spin-polarised, light settings) on 4 vCPUs (Intel Xeon), summing to 4.3 min.", "r²SCAN single point, 14 runs (spin-polarised): from 15 s (26 atoms, 72 k-points, light settings) to 3.1 min (52 atoms, 48 k-points, light settings) on 16 vCPUs, summing to 12 min.", "r²SCAN relaxation, 2 runs (spin-polarised): 36 s (13 atoms, 240 k-points, 7 steps) and 47 s (26 atoms, 135 k-points, 6 steps) on 16 vCPUs (Intel Xeon).", "r²SCAN single point, 5 runs (26 atoms, 72 k-points, spin-polarised, light settings): 24 to 39 s each on 16 vCPUs (Intel Xeon), summing to 2.5 min.", "r²SCAN single point with band energies (26 atoms, 320 k-points, bands at 113 k-points, spin-polarised): 2.2 min on 16 vCPUs (Intel Xeon).", "Together these used 5.1 vCPU-hours."]}}